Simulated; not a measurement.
{"fragment": "SiCl2F2", "formula": "SiCl2F2", "face": "TaSi₂(10-12)", "about": "Part of a network of reactions for the thermal atomic layer deposition of TaSi2 on itself. The slab was cut from the crystal at rev-vdW-DF2's lattice (a = 4.800, c = 6.586 Å), and is 7.6 Å thick, with its lowest 52% of atoms held and Si outermost. In rev-vdW-DF2 it had the lowest surface energy of 24 endings of 6 low-index faces that aren't polar, each in its smallest cell, at chemical potentials midway between those of the film's equilibria with its two neighbouring solids. In rev-vdW-DF2's tests of this slab with Cl, CO and an adatom, a finer k-mesh than the energies' moved an energy of adsorption by up to 0.009 eV (0.6%), a wider cell (where the site was the same) by 0.01 eV (0.7%), and more held layers by 0.06 eV (3.8%), where the percentages are of those energies' mean size.", "method": "Plane-wave PAW DFT. rev-vdW-DF2 made the structures and vibrations, from starts that learned potentials proposed, and r²SCAN+rVV10, optB88-vdW and RPBE are single points on those structures. optB88-vdW is close kin to rev-vdW-DF2, so their agreement shows little, and RPBE has no dispersion, so it binds large fragments too weakly. A star marks what is adsorbed. Each fragment is alone in its cell on a clean face, where a film that grows is crowded and rough. Energies are electronic, with no zero-point energy unless they say so. The slab is Ta27Si60, with its lowest 45 atoms held, in a cell of 1.53 nm² by 25 Å, with a dipole correction. Its k-mesh is 2×2 shifted for structures and 3×3 shifted for energies, which are extrapolated from a Gaussian smearing of 0.2 eV. Each energy had a search for lower electronic states. rev-vdW-DF2's also tested for a magnet, and the other methods have spin only where it found one. Free molecules and solids were relaxed in rev-vdW-DF2 too, in cells and meshes of their own, and each method has one cutoff for them and the slab. Atoms count as bonded within 1.22 times the sum of their covalent radii plus 0.1 Å, and hollows of different stacking aren't told apart. Wavenumbers are with the slab held still, so by the reduced mass the stretch of a bond to one of its atoms is too low, by up to about half where that atom is much the lighter.", "search": "The learned potential PET-MAD relaxed 112 starts, which were made by bringing the free molecule down onto the face, so a form that lies behind a barrier isn't among them. It then tried 96 changes to the lowest. Another learned potential relaxed 144 more starts. DFT relaxed 5 of the proposed structures.", "known_errors": ["Against 9 binding energies of H, O and small molecules on Ru, Rh and Ir, derived from measurements, the mean absolute error was 0.33 eV (29% of the mean size) in rev-vdW-DF2, 0.49 (43%) in r²SCAN+rVV10, 0.33 (29%) in optB88-vdW and 0.29 (25%) in RPBE. In rev-vdW-DF2, all of them were too strong. RPBE's error is mostly that of NH₃ and two alkanes, which it binds too weakly or not at all. In rev-vdW-DF2, 7 differences between them of over 0.2 eV (0.61 on average) were 25% off, and 100% had the right sign. So rev-vdW-DF2 missed our pass mark (0.2 eV and 25%, with differences under 50% off and 85% right in sign). Trends between faces are barely tested. No measured case had a halogen, a precursor or a large ligand, or was on Mo or a compound.", "A random 75 early fragments were searched again, about three times as hard and from another seed. In rev-vdW-DF2 that found a state over 0.1 eV lower (3% of a mean formation energy) in 6 of them, by at most 0.8 eV. The larger ones among them had had about 50 to 65 starts on PET-MAD, where later ones have 112."], "adsorption_energy_eV": {"reaction": "SiCl2F2(g) → SiCl2F2*", "rev-vdW-DF2": -0.33, "r²SCAN+rVV10": -0.35, "optB88-vdW": -0.43, "RPBE": 0.18, "range": "0.61 eV, 189% of their mean size (0.10 eV without RPBE)", "signs": "differ, but only by RPBE's"}, "formation_energy_eV": {"reaction": "2 HF(g) + SiH4(g) + 2 HCl(g) → SiCl2F2* + 4 H2(g)", "rev-vdW-DF2": -4.46, "r²SCAN+rVV10": -4.77, "optB88-vdW": -4.72, "RPBE": -3.51, "range": "1.26 eV, 29% of their mean size (0.31 eV without RPBE)", "signs": "agree"}, "desorption": {"about": "Whole, by detailed balance with an ideal gas, assuming that every collision sticks with no barrier, on 15 sites a nm². It may react sooner. The adsorbate's atoms vibrate harmonically on a rigid slab, with imaginary modes and those under 50 cm⁻¹ raised to that, which understates the entropy of what is loosely bound.", "°C": [200, 300, 400], "rev-vdW-DF2_zero_point_change_on_adsorbing_eV": 0.02, "free_energy_of_adsorption_at_10_Pa_eV": {"rev-vdW-DF2": [0.87, 1.11, 1.34], "r²SCAN+rVV10": [0.85, 1.09, 1.32], "optB88-vdW": [0.78, 1.01, 1.24]}, "log10_rate_constant_per_s": {"rev-vdW-DF2": [13.1, 13.5, 13.8], "r²SCAN+rVV10": [12.9, 13.4, 13.7], "optB88-vdW": [12.1, 12.7, 13.1], "range": [1.0, 0.8, 0.7]}, "unbound_at_this_structure_or_too_weakly_bound_for_a_rate_in": ["RPBE"]}, "in_rev-vdW-DF2": {"bonded": "no bond to the slab", "bonds_to_the_slab_Å": "none, and the nearest contact is 3.52 Å", "own_bonds_Å": {"F1–Si2": 1.58, "Si2–F3": 1.59, "Si2–Cl4": 2.02, "Si2–Cl5": 2.02}, "bader_charge_e": -0.05, "bader_charges_e": {"F1": -0.83, "Si2": 3.11, "F3": -0.85, "Cl4": -0.74, "Cl5": -0.74}, "work_function_eV": {"clean": 4.94, "with_it": 4.97}, "largest_move_of_a_slab_atom_Å": 0.02, "wavenumbers_cm-1": "2i 7 20 32 35 36 164 195 258 293 304 490 621 866 941", "poses_and_their_eV_above_it_on_the_structures_mesh": [["no bond to the slab", 0.0], ["no bond to the slab", 0.06]], "structure_Å": "F1 0.00 0.00 5.05; Si2 -0.27 0.00 3.49; F3 0.98 0.70 2.79; Cl4 -1.93 1.08 3.09; Cl5 -0.43 -1.90 2.82"}, "run_times": ["a search for a fragment's poses with the learned potential PET-MAD (92 atoms): 494 s on 16 vCPUs (AMD EPYC).", "relaxations with a learned potential, and not DFT (92 atoms): 29 s on one shared H100.", "rev-vdW-DF2 relaxation of a slab, 6 runs (87 to 92 atoms): 36 to 445 s each on 16 vCPUs (AMD EPYC).", "rev-vdW-DF2 single point on a slab, with a search for lower electronic states, 3 runs (87 to 92 atoms): 24 to 478 s each on 16 vCPUs (AMD EPYC).", "r²SCAN+rVV10 single point on a slab, with a search for lower electronic states, 2 runs (87 to 92 atoms): 135 to 240 s each on 16 vCPUs (AMD EPYC).", "optB88-vdW single point on a slab, with a search for lower electronic states, 2 runs (87 to 92 atoms): 43 to 69 s each on 16 vCPUs (AMD EPYC).", "RPBE single point on a slab, with a search for lower electronic states, 2 runs (87 to 92 atoms): 48 to 64 s each on 16 vCPUs (AMD EPYC).", "rev-vdW-DF2 force constants of an adsorbate by finite differences in the DFT code (92 atoms): 657 s on 16 vCPUs (AMD EPYC)."]}